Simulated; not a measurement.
{"formula": "Ca2Ir3Zn", "space_group": "R-3m", "property": "Bader charges", "method": {"name": "r²SCAN, with Bader's analysis of the density", "program": "our DFT code", "known_error": "In our tests on over 100 crystals, our DFT code's and VASP's mean charges of an element differed by 0.01 e in the median, and by about 0.3 e at most, in perchlorates, where our DFT code's match a calculation with all the electrons."}, "notes": ["A Bader charge is not an oxidation state: in a salt it's usually smaller, and in an alloy it also counts how the atoms share the space.", "Our own script averages the atoms' charges, and gives any maximum of the density on a bond between two like atoms of a non-metal or metalloid to those atoms.", "Electrons between the atoms, as in an electride, count as an atom's unless the density has a maximum there.", "The values leave out spin–orbit coupling."], "caution": "The crystal's structure or ground state is in some doubt; see the notes after the results.", "structure": {"cell": {"a": 5.39, "c": 12.699}, "sites": [["Ca", "6c", 0, 0, 0.3774], ["Ir", "9d", 0.5, 0, 0.5], ["Zn", "3a", 0, 0, 0]], "relaxed_in": "r²SCAN", "starting_structure": "a calculated one from the Alexandria database"}, "values": {"mean_charges_e": {"Ca": 1.35, "Ir": -0.97, "Zn": 0.21}, "mean_basin_volumes_Å3": {"Ca": 12.4, "Ir": 22.7, "Zn": 13.7}}, "ground_state": {"method": "r²SCAN", "program": "our DFT code", "energy_above_hull_meV_per_atom": 76, "magnetic_order": "antiferromagnetic", "kind_of_order_is_decided_in_this_method": false}, "notes_on_the_results": {"notes": ["The remaining notes are on the crystal's structure and ground state.", "The crystal lies 76 meV per atom above another structure of this formula, one from our own calculations in space group Pmna.", "The magnetic order is undecided, since the lowest states are too close to rank with confidence. DFT often gives a metal weak moments that the real one lacks, so this one's may not be real.", "The moments vanish in a run with spin–orbit coupling, so the magnetic order that is given may exist only without it."]}, "run_times": {"this_property": ["Our DFT code, r²SCAN single point with Bader charges (12 atoms, 512 k-points, spin-polarised): 26 s on 16 vCPUs (AMD EPYC)."]}}